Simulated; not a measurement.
{"formula": "K2PtC2", "space_group": "P-3m1", "property": "dielectric response", "method": {"name": "r²SCAN perturbation theory, at 0 K", "program": "dft", "known_error": "In our tests against measurements, in r²SCAN, electronic permittivities over 5, in transition metals' compounds, were typically 16% too high (12 crystals), and static ones under 20 in those compounds were 13% off (10, mostly measured at room temperature)."}, "notes": ["In our tests on crystals that have gaps under 1.5 eV and no Pb or Bi, the electronic permittivity was up to 40% off.", "The indices and the reflectance, at normal incidence, hold well below the gap and above the vibrations, and the polarisability is by Clausius and Mossotti's relation. A single permittivity is a mean over directions, and the single index and the reflectance follow from the mean electronic permittivity. The principal indices are listed lowest first, and the birefringence is their spread.", "Tensors have x along a and y in the plane of a and b, and a Born tensor is that of the atom at its site's listed position, with a row for each direction of the field.", "The listed frequencies are harmonic, at Γ and transverse, with each degenerate set given once. Stability away from Γ wasn't calculated.", "The values leave out spin–orbit coupling.", "The remaining notes are on the crystal's structure and ground state.", "In an intermetallic compound, boride, carbide or silicide of a transition metal, the gap in r²SCAN can be too wide as well as too narrow.", "With spin–orbit coupling a gap in r²SCAN is usually too narrow, so it needn't be nearer the real one than the gap without."], "caution": "Some of these results are doubtful; see the notes after them.", "values": {"static_permittivity": 11.2, "electronic_permittivity": 6.87, "ionic_permittivity": 4.34, "refractive_index": 2.62, "principal_refractive_indices": [1.804, 1.804, 3.754], "birefringence": 1.95, "reflectance_below_the_gap": 0.2, "electronic_polarisability_Å3_per_formula_unit": 18.7, "static_permittivity_tensor": [[5.52, 0, 0], [0, 5.52, 0], [0, 0, 22.6]], "electronic_permittivity_tensor": [[3.25, 0, 0], [0, 3.25, 0], [0, 0, 14.1]], "born_charges_e": [{"site": "K", "mean": 1.11, "tensor": [[1.18, 0, 0], [0, 1.18, 0], [0, 0, 0.97]]}, {"site": "Pt", "mean": -2.15, "tensor": [[-1.32, 0, 0], [0, -1.32, 0], [0, 0, -3.8]]}, {"site": "C", "mean": -0.04, "tensor": [[-0.52, 0, 0], [0, -0.52, 0], [0, 0, 0.93]]}], "infrared_active_frequencies_cm-1": [57, 125, 348, 552], "permittivity_that_each_adds": [2.74, 1.41, 0.1, 0.09], "other_optical_frequencies_cm-1": [102, 131, 412, 1844], "highest_polar_longitudinal_frequency_cm-1": 558}, "structure": {"cell": {"a": 5.131, "c": 5.202}, "sites": [["K", "2d", "1/3", "2/3", 0.2784], ["Pt", "1a", 0, 0, 0], ["C", "2c", 0, 0, 0.3783]], "relaxed_in": "r²SCAN", "starting_structure": "a calculated one from the Materials Project"}, "measured": ["The measured highest Raman-active phonon that isn't an LO mode is 1840 cm⁻¹, by Raman spectroscopy (quoted by Krüger, thesis, 2023).", "A measured frequency includes anharmonicity, which a harmonic one leaves out, and a mode that the measurement doesn't see can lie higher."], "ground_state": {"method": "r²SCAN", "program": "dft", "energy_above_hull_meV_per_atom": 0, "magnetic_order": "none"}, "notes_on_the_results": {"notes": ["The k-mesh may be coarse for the vibrations. It wasn't refined further, since a small error in their forces would change the static permittivity by under 4%.", "The least direct gap is only 1.11 eV in r²SCAN, whose gaps are usually too narrow, so the electronic permittivity and the figures that grow with it may be too large. In our tests r²SCAN's ε∞ was 7% above measurement in GaAs, but 29% in Cu₂O, whose band edge has d states.", "Of the 4.34 that the ions add to the mean permittivity, 2.74 comes from the vibration at 57 cm⁻¹ (kinetic energy 74% K and 23% Pt) and 1.41 from that at 125 cm⁻¹ (72% K and 28% Pt). The polar vibrations' mean frequency, weighted by what each adds and taken over inverse squares, is 68 cm⁻¹.", "The lowest optical vibration's kinetic energy is 74% K and 23% Pt, and the highest one's 100% C.", "The structure's symmetry forbids piezoelectricity."]}, "run_times": {"this_property": ["r²SCAN DFPT Γ-point phonons, permittivity and Born charges with their ground state (5 atoms, 180 k-points, 360-point k-mesh for the density and further k-points of its own for the field's response): 20 s on 16 vCPUs (AMD EPYC)."]}}